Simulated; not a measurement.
{"formula": "Cu2Al2TeSe3", "space_group": "C2", "property": "point defect", "of": {"defect": "Te on Se's site", "site": ["Se", "4c", 0.25, 0.2647, 0.746]}, "method": {"name": "DD-RSH-CAM supercell at one k-point, with the atoms held where r²SCAN left them after a search in PBEsol, and corrected for its size", "program": "VASP 6.6.1, with our DFT code for the band gap and the permittivities, and pydefect 0.10.1 for the correction", "known_error": "This sort of defect wasn't checked systematically, but donors' levels deeper than 0.1 eV were 0.4 eV from measured ones on average, and anion vacancies' 0.2 eV."}, "notes": ["An electron that might trap itself beside it wasn't sought. Only the nearest neighbours are listed, so longer bonds may be left out.", "The remaining notes are on the crystal's structure and ground state.", "r²SCAN puts Cu's and Ag's filled d levels too high, so such a compound's gap is typically 0.6 to 1.1 eV too narrow, and can close."], "structure": {"cell": {"a": 12.59, "b": 5.707, "c": 5.71, "beta": 116.33}, "sites": [["Cu", "4c", 0.1308, 0, 0.8678], ["Al", "4c", 0.1294, 0.5241, 0.3908], ["Te", "2a", 0, 0.2559, 0], ["Se", "2b", 0, 0.7636, 0.5], ["Se", "4c", 0.25, 0.2647, 0.746]], "relaxed_in": "r²SCAN", "starting_structure": "a calculated one from the Open Quantum Materials Database"}, "values": {"host_band_gap_eV": 2.7, "stable_charges": [0], "transition_levels": []}, "ground_state": {"method": "r²SCAN", "program": "our DFT code", "energy_above_hull_meV_per_atom": 16, "magnetic_order": "none"}, "notes_on_the_results": {"notes": ["Charges from +2 to −2 were calculated, in a supercell of 48 atoms whose images lie 10.7 Å apart. There, at one mean-value k-point, away from Γ, VASP relaxed 16 defect structures with PBEsol, and then, with r²SCAN, the best at each charge that the defect held. A relaxation stops, often at its first step in the second functional, once it is predicted to gain under 4 meV more in the first or 8 meV in the second, and that gain is counted. One that runs out of steps may have up to 50 meV left. The size correction (after Kumagai and Oba) uses a static permittivity of 9.1 to 9.6 by axis. Of two sites it is on the one that is lowest at a charge of 0, by 0.09 eV in PBEsol. Its other charges were started only there, and on another site its levels may differ.", "VASP then ran DD-RSH-CAM on one of the defect's structures and on the perfect cell, with the atoms held. Those are the states that were stable in r²SCAN or might become so, and the hybrid hasn't tested any other charge. The valence-band top is the perfect cell's highest level, moved by r²SCAN's step from its k-point to the true top, and the gap of 2.7 eV is DD-RSH-CAM's by our DFT code. These values leave out spin–orbit coupling, which narrows the ground state's gap by 0.04 eV. DD-RSH-CAM's share of exact exchange falls from 100% at short range to 14% at long range, which is the inverse of the crystal's electronic permittivity, and is half way between at 0.4 Å. In our tests DD-RSH-CAM gives Cu₂O its measured gap, but makes those of CuCl, CuBr and CuI 0.5 to 0.8 eV too wide.", "The defect is neutral at every Fermi level, with no level found in the gap. No positive state was found to be stable in the gap. No negative state was found to be stable in the gap.", "Counting from the valence-band top, the study from r²SCAN's energies, in HSE06's gap of 2.1 eV, has no level in the gap.", "At a charge of 0, it has 2 Cu at 2.56 Å and 2 Al at 2.59 Å, where Se had 2 Al at 2.42 Å and 2 Cu at 2.44 Å."]}, "run_times": {"this_property": ["Our DFT code, r²SCAN DFPT permittivity and Born charges with their ground state (8 atoms, 128 k-points, further k-points of its own for the field's response): 5.9 min on 4 vCPUs (Intel Xeon Platinum 8259CL).", "Our DFT code, RPA@r²SCAN dielectric matrix at one q-point with its ground state (8 atoms, 4 k-points, 767 empty bands, 150 eV screening cutoff): 15 s on 16 vCPUs (AMD EPYC).", "Our DFT code, DD-RSH-CAM single point (8 atoms, 75 k-points): 78 s on 16 vCPUs (AMD EPYC).", "Our DFT code, DD-RSH-CAM's screened stand-in single point with band energies (8 atoms, 75 k-points, bands at 2 k-points): 2.5 min on 16 vCPUs (AMD EPYC).", "Our DFT code, r²SCAN single point (8 atoms, 48 k-points): 7 s on 4 vCPUs (Intel Xeon 6975P-C).", "Our DFT code, HSE06 single point with band energies (8 atoms, 75 k-points, bands at 2 k-points): 97 s on 16 vCPUs (AMD EPYC).", "Our DFT code, r²SCAN single point with band energies (8 atoms, 5×5×5 k-mesh, bands at 4 k-points): 20 s on 4 vCPUs (AMD EPYC).", "Our DFT code, r²SCAN DFPT Γ-point phonons, permittivity and Born charges with their ground state (8 atoms, 128 k-points, further k-points of its own for the field's response): 79 s on 16 vCPUs (AMD EPYC).", "pydefect, finite-size charge corrections, 12 runs: 2 to 3 s each on 4 vCPUs (AMD EPYC), summing to 26 s.", "Its runs, timed or not, include those on the perfect crystal, and the semilocal search for the defect's structures."]}}